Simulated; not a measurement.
{"formula": "HfZr9Sn2", "space_group": "P4/mmm", "property": "Mössbauer parameters", "of": {"nucleus": "119Sn"}, "method": {"name": "r²SCAN", "program": "dft", "known_error": "In our tests its isomer shifts missed 27 measured ones by 0.12 mm/s on average, and its splittings were typically a quarter off, and too large for tin(II)."}, "notes": ["The parameters are for atoms at rest. Velocities are for the γ ray of 23.87 keV. The splitting has the sign of eQVzz, for the excited level's tabulated quadrupole moment Q of −132 mb (Stone, IAEA, INDC(NDS)-0833, 2021).", "The isomer shift is against CaSnO₃ or SnO₂, from the density at the nucleus by a straight line that is fitted to the measured shifts of 27 sites. How well it ranks similar crystals hasn't been tested.", "Spin–orbit coupling is left out, which can move the gradients at and beside Hf and Sn. In our tests it moved some heavy elements' by next to nothing, and Bi's in Bi₂Se₃ by over half."], "values": {"sites": {"Sn": {"isomer_shift_mm_per_s": 1.49, "quadrupole_splitting_mm_per_s": -0.02, "Vzz_1e21_V_per_m2": 0.3, "asymmetry": 0, "Vzz_axis": "along c"}}}, "structure": {"cell": {"a": 4.427, "c": 13.867}, "sites": [["Hf", "1a", 0, 0, 0], ["Zr", "1c", 0.5, 0.5, 0], ["Zr", "2e", 0, 0.5, 0.5], ["Zr", "2h", 0.5, 0.5, 0.3375], ["Zr", "4i", 0, 0.5, 0.165], ["Sn", "2g", 0, 0, 0.3343]], "relaxed_in": "r²SCAN", "starting_structure": "a calculated one from the Alexandria database"}, "ground_state": {"method": "r²SCAN", "program": "dft", "energy_above_hull_meV_per_atom": 47, "magnetic_order": "none"}, "notes_on_the_results": {"notes": ["By Löwdin's projections, Sn's valence shell holds 1.32 s and 3.26 p electrons, of which the p orbital along the axis of Vzz holds 1.10 electrons, and the two across it 1.08 each on average. These counts move charge from anions to cations, so they compare only between sites with like neighbours, and to about 0.03 electron. In our tests an imbalance of under 0.2 electron followed the gradient poorly. In a few test crystals an s electron was worth about +3.6 mm/s of shift, and a p electron −0.4."]}, "run_times": {"this_property": ["r²SCAN single point with electric field gradients (12 atoms, 726 k-points): 24 s on 16 vCPUs (Intel Xeon).", "r²SCAN single point with electric field gradients (12 atoms, 324 k-points): 56 s on 4 vCPUs (Intel Xeon).", "r²SCAN single point (12 atoms, 324 k-points): 69 s on 4 vCPUs (Intel Xeon).", "Together these used 15 vCPU-minutes."]}}